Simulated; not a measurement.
{"title": "HBr splitting its H–Br bond, from starts over TiBr and O, on bare anatase TiO₂(001) (after 1 HBr)", "sort": "a cation's further halogenation", "process": "chemical etching, by neutral molecules or atoms in a vacuum, with no ions, light or solvent", "equation": "*TiBr + *O + HBr(g) → *TiBr–Br + *O–H", "notation": "A star marks an atom that is bound to the rest of the solid, a dot a dangling bond, and (g) one molecule or atom in the gas. A cation is written with every halogen that touches it, shared ones included, and without its other anions, so that isn't its valence.", "surface": "bare anatase TiO₂(001). The surface had already been through *Ti + *O + HBr(g) → *Ti–Br + *O–H. Each earlier step gave the lowest such product that a search found, whatever its barrier.", "molecules": ["HBr, hydrogen bromide"], "series": [{"series": "A molecule parts over two of the surface's atoms (the etchant: HBr; the proton's relay: none; the earlier steps: 1 × HBr on one cation; the atoms to which its halves are drawn: a cation and O)", "what_changes": "the surface and its site", "here": "bare anatase TiO₂(001); Ti and O"}, {"series": "A molecule parts over two of the surface's atoms (the etchant: HBr; the proton's relay: none; the surface: bare anatase TiO₂(001); the atoms to which its halves are drawn: Ti and O; the earlier steps' gas: HBr)", "what_changes": "the number of earlier steps on that atom", "here": "1"}, {"series": "A molecule parts over two of the surface's atoms (the etchant: HX; the proton's relay: none; the surface: bare anatase TiO₂(001); the earlier steps: 1 × HX on one Ti; the atoms to which its halves are drawn: Ti and O)", "what_changes": "the halogen X", "here": "Br"}], "method": {"slab": "The slab was cut from the bulk crystal, with 4 trilayers, of which the lowest 2 are held. Its back is bare and relaxed. For this record DFT relaxed all but the 54 held atoms of the slab's 110 (Ti₃₆HO₇₂Br), in a periodic cell of 11.33 by 11.33 Å at 90° (1.28 nm²) that is 25 Å high.", "dft": "Plane-wave PAW DFT, with a cutoff of 540 eV (around which the plane waves fade out), a 2×2 mesh of k-points shifted from Γ by 0.5 and 0.5 of a step, Gaussian smearing of 0.01 eV and a dipole correction. Each gas is one molecule in a box, at the same cutoff. Structures were converged on r²SCAN+rVV10's own forces, to 0.03 eV/Å unless a doubt says otherwise, by our optimiser, in which a learned potential only chooses the next point. Each energy is then a single point with a search for lower electronic states, magnetic ones included. The values in HSE06-D3(BJ), rev-vdW-DF2, RPBE and ωB97M-V are such single points on r²SCAN+rVV10's structures, and not those methods' own minima or saddles. RPBE has no dispersion term, so can put a state that dispersion binds, as it does a large adsorbed molecule, far too high.", "search": "Paths were searched with the potential PET-MAD (PET-MAD-S 1.6, learned from r²SCAN without spin), with D3(BJ) added. From 6 choices of reacting atoms it relaxed 80 poses with the bonds half made, tried to climb from 16 of them to saddles, and drove the bonds from 26 other starts, and found 12 paths, repeats included. The choices were of these sorts: over two bonded atoms; over two atoms that aren't bonded. 2 of the lowest paths were then tried in DFT. The record gives one that runs downhill from the gas if there is one, and otherwise the lowest, preferring those without side reactions. A lower path, or another reaction altogether, may exist. Any barrier between the gas and the path's start wasn't searched for in DFT. Beside those counts, a second search from 40 new starts, with another learned potential, offered DFT no further path.", "warnings": "The optimiser's points go through the program's interface for dynamics, which can warn of a trajectory's energy whenever the search jumps to an unrelated structure. A real change of electronic state at a given structure shows against its single point, and is then listed as a doubt."}, "known_errors": ["This sort of step hasn't been checked against measurements. Where 17 saddles from the same search were set against experiments, mostly for small molecules on silicon and metals, r²SCAN+rVV10's energy from the gas was off by 0.38 eV on average (70% of their mean size), and too low in 16.", "In a random 44 steps with a whole barrier, a harder search from another seed moved that by a mean 0.04 eV (3%), and lowered no highest saddle by over 0.05 eV, but in two it found only a barrier 0.3 or 0.5 eV (5 or 48%) higher. Of eight with a partial or stray path, it lowered one by 1.05 eV (75% of those barriers' mean). Of 11 with no barrier, it gave a saddle in one. ", "Energies are electronic ones, extrapolated to no smearing, with no zero-point, thermal or entropy terms and no spin–orbit coupling. They hold for this slab and coverage, and the slab's size wasn't varied for this case.", "A surface that earlier steps prepared may not be in its lowest form. "], "doubts": ["This slab is the plain cut, which leaves out any reconstruction of the real clean face. An adsorbate can open its strained Ti–O–Ti bridges.", "Some of these results are doubtful; see the notes after them."], "reacting_bonds": {"mechanism_searched": "The molecule's Br goes to Ti. Its H is drawn towards O, but may end elsewhere.", "site_and_mechanism": "over two atoms that aren't bonded", "bonds_to_form": ["Ti91–Br111"], "bonds_to_break": ["Br111–H112"], "pairs_that_the_search_drew_together": ["O106–H112"]}, "outcome": "No saddle was found, and the barrier is unknown. At the path's start the gas has already split, but with Br111 on Ti99. The atoms were dragged into the named bonding, with that on Ti91, and fell out of it when they were let go.", "values": [{"quantity": "barrier", "definition": "No saddle was found, in r²SCAN+rVV10. The other methods didn't test that.", "eV": null}], "states": {"about": "All of these are r²SCAN+rVV10's, unless a key names another method. An atom's number is its place in the cell, and a bonded neighbour is any atom within about 1.3 times the sum of the covalent radii, which at a saddle can be a mere contact. Energies count from the surface before the step, with any arriving gas far away. Stiff vibrations are the harmonic ones above 1300 cm⁻¹, of the atoms around the reacting bonds alone. A slab's gap and edges are those of the whole thin slab at its k-points, surface states and underside included, so they aren't the material's own. Those points omit Γ, so they can overstate even the slab's gap, and serve only to compare states. Where a molecule has no bound empty level, its LUMO is a state of its box. The dipole is the whole cell's, and is positive where its positive end is on top.", "in_order": [{"state": "the surface before the step", "is": "a minimum", "bonded_neighbours_Å": {"Ti91": "O100 1.73, O88 1.92, O82 1.92, O73 2.04, Br109 2.46", "O106": "Ti97 1.75, Ti99 2.18"}, "bader_charges_e": {"Ti91": 2.23, "O106": -1.1}, "gap_eV": {"r²SCAN+rVV10": 2.63, "HSE06-D3(BJ)": 3.73}, "band_edges_from_the_vacuum_eV": {"r²SCAN+rVV10": {"highest_filled": -7.41, "lowest_empty": -4.78}, "HSE06-D3(BJ)": {"highest_filled": -8.08, "lowest_empty": -4.36}}, "dipole_e_Å": -0.4}, {"state": "the arriving gas", "is": "a molecule of HBr", "lengths_Å": {"Br111–H112": 1.42}, "stiff_vibrations_per_cm": [2637], "bonded_neighbours_Å": {"Br111": "H112 1.42", "H112": "Br111 1.42"}, "bader_charges_e": {"Br111": -0.13, "H112": 0.13}, "homo_lumo_gap_eV": {"r²SCAN+rVV10": 6.8, "HSE06-D3(BJ)": 7.31}}, {"state": "the path's start", "is": "a minimum", "energy_eV": -2.17, "lengths_Å": {"Ti91–Br111": 5.33, "Br111–H112": 2.1, "O106–H112": 0.98}, "stiff_vibrations_per_cm": [3365], "bonded_neighbours_Å": {"Ti91": "O100 1.74, O82 1.93, O88 1.93, O73 2.03, Br109 2.44", "O106": "H112 0.98, Ti97 1.75", "Br111": "Ti99 2.44", "H112": "O106 0.98"}, "bader_charges_e": {"Ti91": 2.23, "O106": -1.13, "Br111": -0.55, "H112": 0.62, "sum over the atoms from the gas": 0.06}, "gap_eV": {"r²SCAN+rVV10": 2.61, "HSE06-D3(BJ)": 3.55}, "dipole_e_Å": -0.68, "other_bonds_since_the_reactants": "Ti99–Br111 formed, and Ti99–O106 parted"}, {"state": "the path's end", "is": "no minimum, but the point to which the atoms were dragged", "energy_eV": -0.73, "lengths_Å": {"Ti91–Br111": 3.11, "Br111–H112": 2.74, "O106–H112": 0.96}, "other_bonds_since_the_reactants": "Ti97–Br111 and Ti99–Br111 formed, and Ti99–O106 parted"}]}, "structures": {"about": "Positions in Å of the reacting groups and the atoms that hold them, with the vacuum along +z. The minima and saddles are r²SCAN+rVV10's. The slab is periodic in its plane, so two bonded atoms may be printed a cell apart.", "the path's start": "O73 11.31 1.67 11.69; O82 13.14 1.96 13.28; O88 9.49 2.02 13.28; Ti91 11.31 1.52 13.72; Ti97 7.57 2.29 13.74; Ti99 7.54 -2.27 13.71; O100 11.27 -0.16 14.13; O106 7.55 1.42 15.24; Br109 11.37 2.24 16.05; Br111 7.62 -1.55 16.04; H112 7.59 0.51 15.61"}, "notes_on_the_results": {"doubts": ["The path's start is a minimum at -2.17 eV in r²SCAN+rVV10, in which Br111–H112 parted already. No saddle was located for that, and the path covers only the way on from there.", "One of the potential's lowest adsorbed complexes reacted as DFT relaxed it, by this step or another, so there may be a way with no barrier."]}, "run_times": ["search for the lowest product with the learned potential PET-MAD and D3(BJ), 2 runs (110 to 112 atoms): 565 to 622 s each on 16 vCPUs (AMD EPYC, Intel Xeon).", "r²SCAN+rVV10 relaxation, with the learned potential PET-MAD choosing the steps, 8 runs (108 to 112 atoms): 91 to 1,502 s each on 16 vCPUs (AMD EPYC, Intel Xeon).", "r²SCAN+rVV10 single point, with a search for lower electronic states, 10 runs (108 to 112 atoms): 271 to 728 s each on 16 vCPUs (AMD EPYC, AMD EPYC 9755, Intel Xeon, Intel Xeon 6975P-C).", "r²SCAN+rVV10 relaxation of a molecule in the DFT code, with the learned potential PET-MAD choosing the steps (2 atoms): 13 s on 8 vCPUs (AMD EPYC).", "r²SCAN+rVV10 single point of a molecule in the DFT code, with a search for lower electronic states (2 atoms): 16 s on 8 vCPUs (AMD EPYC).", "relaxations with the learned potential PET-MAD and D3(BJ) (110 atoms): 415 s on 8 vCPUs (AMD EPYC).", "search for the step's paths with the learned potential PET-MAD and D3(BJ) (112 atoms): 4,812 s on 16 vCPUs (Intel Xeon).", "starts for a second search with the learned potential PET-MAD and D3(BJ) (112 atoms): 595 s on 8 vCPUs (AMD EPYC).", "searches for saddles and their ends with a learned potential, and not DFT (112 atoms): 109 s on one shared H100.", "r²SCAN+rVV10 search for saddles and their ends in the DFT code, with the learned potential PET-MAD choosing the steps (112 atoms): 2,382 s on 16 vCPUs (Intel Xeon).", "rev-vdW-DF2 single point of a molecule in the DFT code, with a search for lower electronic states (2 atoms): 11 s on 8 vCPUs (AMD EPYC).", "RPBE single point of a molecule in the DFT code, with a search for lower electronic states (2 atoms): 6 s on 8 vCPUs (AMD EPYC).", "HSE06-D3(BJ) single point of a molecule in the DFT code, with a search for lower electronic states (2 atoms): 13 s on 8 vCPUs (AMD EPYC).", "ωB97M-V single point of a molecule in the DFT code, with a search for lower electronic states (2 atoms): 33 s on 8 vCPUs (AMD EPYC).", "rev-vdW-DF2 single point, with a search for lower electronic states, 2 runs (110 to 112 atoms): 152 to 190 s each on 16 vCPUs (AMD EPYC, Intel Xeon).", "RPBE single point, with a search for lower electronic states, 2 runs (110 to 112 atoms): 254 to 271 s each on 16 vCPUs (Intel Xeon).", "HSE06-D3(BJ) single point, with a search for lower electronic states, 2 runs (110 to 112 atoms): 31 to 32 s each on one H100.", "ωB97M-V single point, with a search for lower electronic states, 2 runs (110 to 112 atoms): 77 to 79 s each on one H100.", "r²SCAN+rVV10 force constants by finite differences in the DFT code (2 atoms): 20 s on 8 vCPUs (AMD EPYC).", "r²SCAN+rVV10 force constants by finite differences in the DFT code, 2 runs (110 to 112 atoms): 918 to 2,793 s each on 16 vCPUs (AMD EPYC, Intel Xeon)."]}